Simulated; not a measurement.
{"formula": "Na6NiCl8", "space_group": "Fm-3m", "property": "electric field gradients and quadrupole couplings", "method": {"name": "r²SCAN+U (U = 2.4 eV on Ni)", "program": "dft", "known_error": "In our tests on 74 crystals, none a known magnet or with a U, 83 quadrupole couplings lay typically 10% from the measured ones, but small ones can be far off, and in four salts with nearly degenerate d orbitals Fe's Mössbauer splittings were mostly 1.6 to 3 times too large."}, "notes": ["The gradients are for atoms at rest. Vzz is the tensor's principal value of largest size. A coupling is the size of eQVzz/h, for the isotope's tabulated quadrupole moment Q (Stone, IAEA, INDC(NDS)-0833, 2021). A site's number counts its element's sites in the structure's order.", "The gradients are those of the magnetic state, whose order, uneven filling of the orbitals or slight distortion can give a site a gradient or an asymmetry that the structure's symmetry forbids. Where it makes a site's atoms differ, the largest is given. An NQR line leaves out the hyperfine field of that order, which would split it.", "The remaining notes are on the crystal's structure and ground state.", "In our tests on five chlorides and bromides, the gap in r²SCAN with a U was up to 1.5 eV too narrow.", "r²SCAN+U can choose the wrong magnetic order, or give one to a crystal that really has none."], "values": {"sites": {"Na": {"Vzz_1e21_V_per_m2": 0.37, "asymmetry": 0.6, "isotope": "23Na", "quadrupole_coupling_size_MHz": 0.933, "highest_NQR_line_MHz": 0.494}, "Ni": {"Vzz_1e21_V_per_m2": 0.0}, "Cl1": {"Vzz_1e21_V_per_m2": 0.0}, "Cl2": {"Vzz_1e21_V_per_m2": 6.07, "asymmetry": 0.0, "Vzz_axis": "along ⟨100⟩ (towards a neighbouring Ni)", "isotope": "35Cl", "quadrupole_coupling_size_MHz": 12.0, "highest_NQR_line_MHz": 6.0}}}, "structure": {"cell": {"a": 11.102}, "sites": [["Na", "24d", 0, 0.25, 0.25], ["Ni", "4a", 0, 0, 0], ["Cl", "8c", 0.25, 0.25, 0.25], ["Cl", "24e", 0.2215, 0, 0]], "relaxed_in": "r²SCAN+U (U = 2.4 eV on Ni)", "starting_structure": "a calculated one, made by putting other elements into a structure from the Materials Project or the Crystallography Open Database and relaxing it with the learned potential PET-OMat"}, "ground_state": {"method": "r²SCAN+U", "program": "dft", "energy_above_hull_meV_per_atom": 6, "magnetic_order": "antiferromagnetic"}, "notes_on_the_results": {"notes": ["By Löwdin's projections, Cl2's p orbital along the axis of Vzz holds 1.85 electrons, and the two across it 1.93 each on average. These counts move charge from anions to cations, so they compare only between sites with like neighbours, and to about 0.03 electron. In our tests an imbalance of under 0.2 electron followed the gradient poorly.", "The remaining notes are on the crystal's structure and ground state.", "The spins lie 7.9 Å or more apart and hardly couple, so they would be paramagnetic at all but the lowest temperatures."]}, "run_times": {"this_property": ["r²SCAN+U single point with electric field gradients (30 atoms, 64 k-points, spin-polarised): 45 s on 16 vCPUs (Intel Xeon).", "r²SCAN+U single point (30 atoms, 64 k-points, spin-polarised): 66 s on 16 vCPUs (Intel Xeon).", "Together these used 30 vCPU-minutes."]}}